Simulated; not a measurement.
{"formula": "Sc10C3Sb4", "space_group": "I4/mmm", "property": "relaxed structure and formation energy", "method": {"name": "r²SCAN", "program": "dft", "known_error": "On compounds other than oxides and halides in our tests, it missed measured formation enthalpies by 0.06 eV per atom and volumes by 1.6% on average. Its competing phases and elements may have used any of our builds. Put on one zero, their energies agreed within 0.13 meV per atom in nine of ten, but about one magnetic run in fifty ended in another state."}, "notes": ["A learned potential took the relaxation's first steps, and DFT finished it. No distortion of lower symmetry was looked for, except any that an order of spins or orbitals brings, so the crystal may be unstable against one.", "The values with spin–orbit coupling rest on a further run, with no atom moved. All the others leave it out.", "The hull is built from a list of measured and predicted phases of these elements, in the same method. Most of those were relaxed by a learned potential and then loosely by DFT, which in a few left the potential's cell as it was.", "In our tests the cohesive energies of 22 transition metals missed by 0.4 eV per atom on average, and a compound carries its elements' errors in proportion.", "The states at the Fermi level are averaged over about 0.1 eV.", "A label such as Sc1 counts that element's sites, in the structure's order.", "The formation energy is relative to hcp Sc (ferromagnetic in r²SCAN, unlike the real metal; the moments lower that metal by about 40 meV per Sc atom), graphite and rhombohedral Sb.", "Our list of phases has no other structure of this formula, so none was compared."], "structure": {"cell": {"a": 4.488, "c": 32.809}, "sites": [["Sc", "4c", 0, 0.5, 0], ["Sc", "4e", 0, 0, 0.0689], ["Sc", "4e", 0, 0, 0.2068], ["Sc", "8g", 0, 0.5, 0.1371], ["C", "2a", 0, 0, 0], ["C", "4e", 0, 0, 0.1384], ["Sb", "4e", 0, 0, 0.298], ["Sb", "4e", 0, 0, 0.4314]], "relaxed_in": "r²SCAN", "before_relaxation": {"source": "a calculated one from the Alexandria database", "space_group": "I4/mmm", "cell": {"a": 4.501, "c": 32.91}, "sites": [["Sc", "4c", 0, 0.5, 0], ["Sc", "4e", 0, 0, 0.0689], ["Sc", "4e", 0, 0, 0.2066], ["Sc", "8g", 0, 0.5, 0.137], ["C", "2a", 0, 0, 0], ["C", "4e", 0, 0, 0.1384], ["Sb", "4e", 0, 0, 0.2978], ["Sb", "4e", 0, 0, 0.4314]]}}, "values": {"formation_energy_eV_per_atom": -0.936, "energy_above_hull_meV_per_atom": 0, "cohesive_energy_eV_per_atom": 5.25, "band_gap_eV": 0.0, "states_at_fermi_level_per_eV_per_atom": 0.71, "unenhanced_sommerfeld_coefficient_mJ_per_K2_per_mol_of_atoms": 1.68, "density_g_per_cm3": 4.89, "volume_Å3_per_atom": 19.44, "magnetic_order": "none", "formation_energy_with_spin_orbit_eV_per_atom": -0.935, "band_gap_with_spin_orbit_eV": 0.0, "states_at_fermi_level_with_spin_orbit_per_eV_per_atom": 0.71, "dimensions_of_bonding": 3, "is_polar": false, "nearest_neighbours_Å": {"Sc–C": 2.24, "Sc–Sb": 2.99}, "neighbours": {"Sc1, Sc2 and Sc4": "2 C at 2.24 to 2.28 Å (178 to 180° apart), 8 Sc at 3.17 to 3.20 Å and 4 Sb at 3.09 to 3.18 Å", "Sc3": "1 C at 2.24 Å, 5 Sb (1 at 2.99 and 4 at 3.18 Å) and 4 Sc at 3.20 Å", "C1 and C2": "6 Sc at 2.24 to 2.28 Å [CSc₆ octahedron]", "Sb1": "9 Sc (1 at 2.99, 4 at 3.09 and 4 at 3.18 Å)", "Sb2": "12 Sc (4 at 3.17 and 8 at 3.18 Å) [cuboctahedron]"}, "lowest_mixture_of_other_formulas": [{"formula": "Sc3CSb", "space_group": "Pm-3m", "share_of_atoms": 0.588, "formation_energy_eV_per_atom": -0.895, "structure_is_from": "OQMD"}, {"formula": "Sc4CSb2", "space_group": "I4/mmm", "share_of_atoms": 0.412, "formation_energy_eV_per_atom": -0.993, "structure_is_from": "OQMD"}], "energy_above_that_mixture_meV_per_atom": 0}, "notes_on_the_results": {"notes": ["The relaxed crystal is itself among the listed phases, one from Alexandria.", "No lower state came from starting with parallel or opposed spins. The relaxation ended with a net 0.18 μB in its cell of 17 atoms, which counts as only a trace, so the final run had no spin."]}, "run_times": {"relaxation_and_ground_state": ["The learned potential PET-MAD, first guess at the structure, which DFT may not use (17 atoms): 17 s on 4 vCPUs (AMD EPYC).", "r²SCAN single point, 10 runs (17 atoms): from 13 s (128 k-points, light settings) to 1.8 min (128 k-points, spin-polarised, light settings) on 4 vCPUs (AMD EPYC), summing to 6.6 min.", "r²SCAN single point (17 atoms, 128 k-points, spin-polarised, light settings): 18 s on 16 vCPUs (AMD EPYC).", "r²SCAN relaxation, 2 runs (17 atoms, 144 k-points, spin-polarised, 5 steps): 33 to 39 s each on 16 vCPUs (AMD EPYC).", "r²SCAN single point with band energies (17 atoms, 144 k-points, bands at 91 k-points): 12 s on 16 vCPUs (AMD EPYC).", "r²SCAN single point with density of states (17 atoms, 81 k-points, 648-point k-mesh for the density of states): 16 s on 16 vCPUs (AMD EPYC).", "r²SCAN+SOC single point with density of states (17 atoms, 81 k-points, 648-point k-mesh for the density of states): 53 s on 16 vCPUs (AMD EPYC).", "Together these used 73 vCPU-minutes."]}}